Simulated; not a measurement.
{"formula": "InP4N7", "space_group": "Pmn2_1", "property": "Seebeck coefficient against doping and temperature", "of": {"carriers": "electrons"}, "method": {"name": "Boltzmann equation at a constant relaxation time, on r²SCAN's bands with spin–orbit coupling", "program": "The DFT code and BoltzTraP2 26.3.1", "known_error": "In our only tests with gaps over 1 eV in r²SCAN, on three oxides and TiCoSb, whose gaps reach 2.2 eV, it fell short of all 14 measured coefficients, typically by a third. Our checks add no k-points between the lines that a note describes, so a value can occasionally be off by several times what they show, above all where many bands cross near an edge, as in a supercell."}, "notes": ["Each mass is that of one parabolic band with as many electrons and the same conductivity or Seebeck coefficient.", "The values without an axis are for grains of all orientations side by side.", "While one sign of carrier conducts, the coefficient depends on how the relaxation time changes with energy, and not on its length. The second set of values has scattering in proportion to the density of states, which in doped crystals missed measurements by more, nearly always falling short, and sometimes had the wrong sign.", "Doping only moves the Fermi level in the static crystal's bands, which is crude at 10²¹ per cm³. Phonon drag and polarons are left out, and whether the crystal can be so doped or so heated isn't calculated.", "The remaining notes are on the crystal's structure and ground state.", "The gap in r²SCAN is typically 20 to 30% too narrow, by our tests."], "caution": "Some of these results are doubtful; see the notes after them.", "structure": {"cell": {"a": 12.233, "b": 4.982, "c": 4.672}, "sites": [["In", "2a", 0, 0.1729, 0], ["P", "4b", 0.119, 0.673, 0.4816], ["P", "4b", 0.2477, 0.8212, 0.9547], ["N", "2a", 0, 0.7485, 0.3692], ["N", "4b", 0.1345, 0.7532, 0.8101], ["N", "4b", 0.1511, 0.3699, 0.4084], ["N", "4b", 0.2133, 0.8794, 0.3066]], "relaxed_in": "r²SCAN", "starting_structure": "a calculated one from the Alexandria database"}, "values": {"net_doping_per_cm3": [1e+18, 1e+19, 1e+20, 1e+21], "seebeck_coefficient_microvolt_per_K": {"300 K": [-550, -359, -212, -98], "600 K": [-712, -515, -323, -148], "900 K": [-765, -567, -370, -179]}, "seebeck_coefficient_with_scattering_by_density_of_states_microvolt_per_K": {"300 K": [-429, -235, -69, -47], "600 K": [-573, -376, -190, -77], "900 K": [-659, -461, -269, -113]}, "seebeck_coefficient_by_axis_microvolt_per_K": {"a": {"300 K": [-538, -346, -192, -89], "600 K": [-695, -497, -307, -140], "900 K": [-753, -555, -359, -172]}, "b": {"300 K": [-516, -323, -168, -74], "600 K": [-669, -472, -282, -124], "900 K": [-734, -536, -340, -158]}, "c": {"300 K": [-659, -470, -314, -117], "600 K": [-766, -567, -369, -166], "900 K": [-792, -594, -395, -194]}}, "conductivity_over_relaxation_time_1e18_per_ohm_m_s": {"300 K": [0.031, 0.3, 2.7, 22], "600 K": [0.023, 0.23, 2.2, 19], "900 K": [0.019, 0.19, 1.8, 17]}, "conductivity_over_relaxation_time_by_axis_1e18_per_ohm_m_s": {"a": {"300 K": [0.038, 0.37, 3.3, 21], "600 K": [0.024, 0.24, 2.3, 19], "900 K": [0.019, 0.19, 1.8, 16]}, "b": {"300 K": [0.039, 0.37, 3.0, 15], "600 K": [0.02, 0.2, 1.8, 13], "900 K": [0.014, 0.14, 1.3, 11]}, "c": {"300 K": [0.016, 0.16, 1.9, 29], "600 K": [0.024, 0.24, 2.5, 26], "900 K": [0.024, 0.24, 2.4, 23]}}, "fermi_level_above_the_conduction_band_bottom_eV": {"300 K": [-0.09, -0.03, 0.05, 0.15], "600 K": [-0.27, -0.15, -0.02, 0.12], "900 K": [-0.48, -0.3, -0.12, 0.09]}, "conductivity_mass_in_electron_masses": {"300 K": [0.91, 0.93, 1.0, 1.3], "600 K": [1.2, 1.2, 1.3, 1.5], "900 K": [1.5, 1.5, 1.5, 1.7]}, "seebeck_mass_in_electron_masses": {"300 K": [1.5, 1.6, 2.3, 3.5], "600 K": [2.7, 2.7, 2.8, 3.0], "900 K": [2.7, 2.7, 2.7, 2.7]}, "highest_power_factor_over_relaxation_time_1e10_W_per_m_K2_s": {"300 K": 23, "600 K": 43, "900 K": 54}, "doping_at_that_power_factor_per_cm3": {"300 K": 6e+20, "600 K": 8e+20, "900 K": 1e+21}, "seebeck_coefficient_at_that_power_factor_microvolt_per_K": {"300 K": -128, "600 K": -165, "900 K": -179}, "gap_of_these_bands_eV": 3.22}, "ground_state": {"method": "r²SCAN", "program": "dft", "energy_above_hull_meV_per_atom": 61, "magnetic_order": "none"}, "notes_on_the_results": {"notes": ["The bands have a gap of 3.22 eV, against a gap of 3.23 eV without spin–orbit coupling.", "The sums count the calculated bands' states within 1.2 eV of the band edges, with BoltzTraP2's limit on the Fermi function's argument (fd._FD_XMAX) set to 60. For the second set, our script finds the mean squared velocity at each energy in bins of 0.005 meV, on up to eight randomly shifted k-meshes.", "BoltzTraP2 interpolated the bands from 900 k-points that symmetry leaves distinct, and misses further points near the edges by about 1 meV. The crystal's lattice planes lie up to 12.2 Å apart, so each k-point near a band edge was put on a line of 16 across the zone, at right angles to those planes. As a check, the sums were repeated with lines of half as many, and with a Fourier series that is smoother from one line to the next, each time with other random shifts. That changes the given tables of Seebeck coefficients and conductivities by 1% or less, with a coefficient's size taken as at least 86 μV/K and at most 500.", "The highest power factor is sought among the dopings of 10¹⁷ to 10²¹ per cm³ that give the coefficient the carriers' own sign, and leave the Fermi level within 0.5 eV of the gap. At 900 K it is still rising at one of those limits."]}, "run_times": {"this_property": ["r²SCAN+SOC single point with band energies, 3 runs (24 atoms, 32 k-points): from 26 s (bands at 38 k-points) to 98 s (bands at 177 k-points) on 16 vCPUs (AMD EPYC), summing to 2.5 min.", "r²SCAN+SOC single point with band energies, 3 runs (24 atoms, 32 k-points, bands at 229 k-points): 3.3 to 6.7 min each on 16 vCPUs (Intel Xeon), summing to 14 min.", "BoltzTraP2, band interpolation and Boltzmann transport, 3 runs (24 atoms, 16 bands): from 17 s (486 irreducible k-points) to 29 s (900 irreducible k-points) on 4 vCPUs (AMD EPYC), summing to 73 s.", "Together these used 4.6 vCPU-hours."]}}